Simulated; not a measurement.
{"formula": "La2Co2Ga2N", "space_group": "C2/m", "property": "electric field gradients and quadrupole couplings", "method": {"name": "r²SCAN", "program": "dft", "known_error": "In our tests on 74 crystals, none a known magnet or with a U, 83 quadrupole couplings lay typically 10% from the measured ones, but small ones can be far off, and in four salts with nearly degenerate d orbitals Fe's Mössbauer splittings were mostly 1.6 to 3 times too large."}, "notes": ["The gradients are for atoms at rest. Vzz is the tensor's principal value of largest size. A coupling is the size of eQVzz/h, for the isotope's tabulated quadrupole moment Q (Stone, IAEA, INDC(NDS)-0833, 2021).", "The gradients are those of the magnetic state, whose order, uneven filling of the orbitals or slight distortion can give a site a gradient or an asymmetry that the structure's symmetry forbids. Where it makes a site's atoms differ, the largest is given. An NQR line leaves out the hyperfine field of that order, which would split it.", "The remaining notes are on the crystal's structure and ground state.", "r²SCAN can give a metal moments that are too large, or that the real one lacks, and can choose the wrong order.", "r²SCAN puts the magnetic metals Cr, Fe and Co too low in energy beside many of their compounds, so this crystal's energy above the hull may be too high."], "caution": "Some of these results are doubtful; see the notes after them.", "structure": {"cell": {"a": 11.436, "b": 4.063, "c": 7.225, "beta": 129.48}, "sites": [["La", "4i", 0.4497, 0, 0.1794], ["Co", "4i", 0.1882, 0, 0.2931], ["Ga", "4i", 0.1759, 0, 0.6162], ["N", "2a", 0, 0, 0]], "relaxed_in": "r²SCAN", "starting_structure": "a calculated one from the Alexandria database"}, "values": {"sites": {"La": {"Vzz_1e21_V_per_m2": 3.46, "asymmetry": 0.71, "isotope": "139La", "quadrupole_coupling_size_MHz": 17.2, "highest_NQR_line_MHz": 3.5}, "Co": {"Vzz_1e21_V_per_m2": -2.38, "asymmetry": 0.52, "isotope": "59Co", "quadrupole_coupling_size_MHz": 24.2, "highest_NQR_line_MHz": 5.04}, "Ga": {"Vzz_1e21_V_per_m2": 6.46, "asymmetry": 0.78, "Vzz_axis": "at 62° to its shortest bond (to Co)", "isotope": "69Ga", "quadrupole_coupling_size_MHz": 26.7, "highest_NQR_line_MHz": 14.6}, "N": {"Vzz_1e21_V_per_m2": 0.84, "asymmetry": 0.91, "isotope": "14N", "quadrupole_coupling_size_MHz": 0.414, "highest_NQR_line_MHz": 0.405}}}, "ground_state": {"method": "r²SCAN", "program": "dft", "energy_above_hull_meV_per_atom": 138, "magnetic_order": "antiferromagnetic"}, "notes_on_the_results": {"notes": ["By Löwdin's projections, Ga's p orbital along the axis of Vzz holds 0.73 electrons, and the two across it 0.86 each on average. These counts move charge from anions to cations, so they compare only between sites with like neighbours, and to about 0.03 electron. In our tests an imbalance of under 0.2 electron followed the gradient poorly.", "At La, Co and N, a coarser mesh of k-points may change the gradient by up to a quarter, or by 0.04 × 10²¹ V/m² where it is small.", "Where the asymmetry is near 1, Vzz's sign and axis say little.", "The remaining notes are on the crystal's structure and ground state.", "In its magnetic order, a distortion strains the crystal by up to 0.6% and shifts atoms by up to 0.03 Å, which is averaged out in the structure that is given."]}, "run_times": {"this_property": ["r²SCAN single point with electric field gradients, 2 runs (14 atoms, spin-polarised): 77 s (360 k-points) and 2.4 min (784 k-points) on 16 vCPUs (AMD EPYC).", "r²SCAN single point (14 atoms, 384 k-points, spin-polarised): 2.5 min on 16 vCPUs (Intel Xeon).", "Together these used 98 vCPU-minutes."]}}